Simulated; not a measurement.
{"formula": "CrPt3Cu2", "space_group": "Cmmm", "property": "magnetic ground state among collinear orders", "method": {"name": "r²SCAN", "program": "dft", "known_error": "On metals of V to Ni other than oxides and halides in our tests, it told rightly whether a magnet has a net moment or is an antiferromagnet in 82 of 96, made strong magnets' net moments 14% too large on average, and gave moments to 13 of 22 that have no magnetic order. Its competing phases and elements may have used any of our builds. Put on one zero, their energies agreed within 0.13 meV per atom in nine of ten, but about one magnetic run in fifty ended in another state."}, "notes": ["The moments are spins alone, and a site's is that within a sphere whose radius is about 0.4 of its atom's shortest bond.", "A label such as Pt1 counts that element's sites, in the structure's order.", "The values with spin–orbit coupling rest on a further run, with no atom moved and the spins started along c. All the others leave it out.", "r²SCAN puts the magnetic metals Cr, Fe and Co too low in energy beside many of their compounds, so one that has been made can seem unstable, most of all where that element is among its competing phases.", "Plain r²SCAN's moments in the antiferromagnetic metals that we tested were about right where the measured ones are large, but 1 to 2 μB too high where those are about 2 μB or less. Plain r²SCAN also gives moments, small or large, to many metals that have no magnetic order."], "caution": "Some of these results are doubtful; see the notes after them.", "structure": {"cell": {"a": 3.906, "b": 11.708, "c": 7.21}, "sites": [["Cr", "4i", 0, 0.165, 0], ["Pt", "4k", 0, 0, 0.2528], ["Pt", "8n", 0, 0.334, 0.2494], ["Cu", "2b", 0.5, 0, 0], ["Cu", "2c", 0.5, 0, 0.5], ["Cu", "4j", 0, 0.1692, 0.5]], "relaxed_in": "r²SCAN", "starting_structure": "a calculated one from the Alexandria database"}, "values": {"magnetic_order": "antiferromagnetic", "kind_of_order_is_decided_in_this_method": true, "net_moment_μB_per_formula_unit": 0.0, "site_moments_μB": {"Cr": [2.9, -2.9], "Pt1": [0.03, -0.03], "Cu1": [0.05, -0.05]}, "with_spin_orbit": {"sizes_of_spin_moments_μB": {"Cr": 2.88}}, "without_it_on_the_same_k_points": {"sizes_of_spin_moments_μB": {"Cr": 2.9}}, "list_of_orders": [{"order": "the ground state's order (spins opposed in all of the Cr–Cr pairs at 2.90 Å, none at 3.74 Å and all at 7.20 Å)", "energy_meV_per_magnetic_atom": -129}, {"order": "spins opposed in all of the Cr–Cr pairs at 2.90 Å, all at 3.74 Å and none at 7.20 Å", "energy_meV_per_magnetic_atom": -99}, {"order": "spins opposed in all of the Cr–Cr pairs at 2.90 Å, all at 3.74 Å and all at 7.20 Å", "energy_meV_per_magnetic_atom": -93}, {"order": "spins opposed in all of the Cr–Cr pairs at 2.90 Å, none at 3.74 Å and none at 7.20 Å", "energy_meV_per_magnetic_atom": -53}, {"order": "parallel spins", "energy_meV_per_magnetic_atom": 0}]}, "ground_state": {"method": "r²SCAN", "program": "dft", "energy_above_hull_meV_per_atom": 2}, "notes_on_the_results": {"notes": ["By their coarse meshes of k-points, the list's energies can be several meV off.", "Spins are opposed in all of the Cr–Cr pairs at 2.79 Å and in none at 3.86 Å.", "This is the lowest state found from 13 collinear starts. The list's distances and energies, per Cr, are from rougher runs with fewer k-points, on the structure relaxed from parallel spins. With the two compared states relaxed and with the full k-points, this state lies 150 meV per Cr below parallel spins. The list leaves out further states, from −42 up."]}}